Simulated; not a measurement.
{"formula": "Sr3Rh2Sn7", "space_group": "Cmmm", "property": "electric field gradients and quadrupole couplings", "method": {"name": "r²SCAN", "program": "dft", "known_error": "In our tests on 74 crystals, 83 quadrupole couplings of various elements lay typically 10% from the measured ones, and within 25% four times in five, though small ones can be far off."}, "notes": ["The gradients are for atoms at rest. Vzz is the tensor's principal value of largest size. A coupling is the size of eQVzz/h, for the isotope's tabulated quadrupole moment Q (Stone, IAEA, INDC(NDS)-0833, 2021). A site's number counts its element's sites in the structure's order.", "Spin–orbit coupling is left out, which can move the gradients at and beside Sn. In our tests it moved some heavy elements' by next to nothing, and Bi's in Bi₂Se₃ by over half."], "caution": "Some of these results are doubtful; see the notes after them.", "values": {"sites": {"Sr1": {"Vzz_1e21_V_per_m2": -1.64, "asymmetry": 0.64, "Vzz_axis": "along b (towards a neighbouring Rh)", "isotope": "87Sr", "quadrupole_coupling_size_MHz": 12.1, "highest_NQR_line_MHz": 1.95}, "Sr2": {"Vzz_1e21_V_per_m2": 0.99, "asymmetry": 0.63, "Vzz_axis": "along b", "isotope": "87Sr", "quadrupole_coupling_size_MHz": 7.33, "highest_NQR_line_MHz": 1.18}, "Rh": {"Vzz_1e21_V_per_m2": -2.21, "asymmetry": 0.64}, "Sn1": {"Vzz_1e21_V_per_m2": 8.62, "asymmetry": 0.0}, "Sn2": {"Vzz_1e21_V_per_m2": 11.8, "asymmetry": 0.43}, "Sn3": {"Vzz_1e21_V_per_m2": 25.8, "asymmetry": 0.25}, "Sn4": {"Vzz_1e21_V_per_m2": 21.5, "asymmetry": 0.35}}}, "structure": {"cell": {"a": 4.705, "b": 28.303, "c": 4.79}, "sites": [["Sr", "2a", 0, 0, 0], ["Sr", "4j", 0, 0.3179, 0.5], ["Rh", "4i", 0, 0.1274, 0], ["Sn", "2c", 0.5, 0, 0.5], ["Sn", "4i", 0, 0.2192, 0], ["Sn", "4i", 0, 0.4138, 0], ["Sn", "4j", 0, 0.0872, 0.5]], "relaxed_in": "r²SCAN", "starting_structure": "a calculated one from the Alexandria database"}, "ground_state": {"method": "r²SCAN", "program": "dft", "energy_above_hull_meV_per_atom": 39, "magnetic_order": "none"}, "notes_on_the_results": {"notes": ["At Rh, Sn1, Sn2, Sn3 and Sn4, a coarser mesh of k-points may change the gradient by up to a quarter, or by 0.04 × 10²¹ V/m² where it is small."]}, "run_times": {"this_property": ["r²SCAN single point with electric field gradients, 2 runs (12 atoms): 16 s (432 k-points) and 22 s (630 k-points) on 16 vCPUs (AMD EPYC)."]}}